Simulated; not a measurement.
{"formula": "Li3NpPu2Te6", "space_group": "C2/m", "property": "relaxed structure and formation energy", "method": {"name": "r²SCAN+rVV10", "program": "dft", "known_error": "On compounds of Pa to Cm in our tests, with or without rVV10, it missed over 50 measured formation enthalpies by 0.07 to 0.08 eV per atom and 147 volumes by 2.2% on average. Its competing phases and elements may have used any of our builds."}, "notes": ["A learned potential took the relaxation's first steps, and DFT finished it. No distortion of lower symmetry was looked for, except any that an order of spins or orbitals brings, so the crystal may be unstable against one.", "The values with spin–orbit coupling rest on a further run, with no atom moved and the spins started along c. All the others leave it out. With Pa to Cm we haven't tested the coupling's effect on the formation energy against measurement, and it can differ much between functionals and between programs.", "In our tests the cohesive energies of Th to Cm missed by up to 1 eV per atom.", "The density takes Pu's mass number as 244.", "A label such as Li1 counts that element's sites, in the structure's order.", "The formation energy is relative to bcc Li, α-Np, distorted δ-Pu (not its usual form, antiferromagnetic in r²SCAN+rVV10, unlike the real metal) and trigonal Te.", "Our list of phases has no other structure of this formula, so none was compared.", "A partly filled 5f shell has several states in r²SCAN, and a calculation can end in one that is up to 0.1 eV per atom above the lowest, with another gap and another ranking of the magnetic orders.", "The moments on neptunium and plutonium are the spins alone, without the orbital moment, which opposes the spin and is usually as large or larger. The real moments on neptunium and plutonium, and their order, may be quite different, or they may vanish. With five 5f electrons plutonium's real moment is about 1 μB at most, and with six it is zero, so a larger spin here doesn't mean a larger real moment.", "Neptunium and plutonium have no stable isotopes, so this crystal is radioactive.", "r²SCAN+rVV10 can choose the wrong magnetic order, or give one to a crystal that really has none."], "caution": "Some of these results are doubtful; see the notes after them.", "structure": {"cell": {"a": 7.691, "b": 13.266, "c": 7.446, "beta": 109.97}, "sites": [["Li", "2a", 0, 0, 0], ["Li", "4g", 0, 0.3337, 0], ["Np", "2d", 0, 0.5, 0.5], ["Pu", "4h", 0, 0.1668, 0.5], ["Te", "4i", 0.2514, 0, 0.7585], ["Te", "8j", 0.2475, 0.1668, 0.2402]], "relaxed_in": "r²SCAN+rVV10", "before_relaxation": {"source": "a calculated one from the Alexandria database", "space_group": "C2/m", "cell": {"a": 7.621, "b": 13.2, "c": 7.432, "beta": 110}, "sites": [["Li", "2a", 0, 0, 0], ["Li", "4g", 0, 0.3332, 0], ["Np", "2d", 0, 0.5, 0.5], ["Pu", "4h", 0, 0.1667, 0.5], ["Te", "4i", 0.2549, 0, 0.7564], ["Te", "8j", 0.2489, 0.1653, 0.2427]]}}, "values": {"formation_energy_eV_per_atom": -1.313, "energy_above_hull_meV_per_atom": 7, "cohesive_energy_eV_per_atom": 4.0, "band_gap_eV": 0.36, "gap_is_direct": true, "least_direct_gap_eV": 0.36, "density_g_per_cm3": 7.03, "volume_Å3_per_atom": 29.75, "magnetic_order": "ferromagnetic", "kind_of_order_is_decided_in_this_method": false, "net_moment_μB_per_formula_unit": 14.0, "formation_energy_with_spin_orbit_eV_per_atom": -1.278, "band_gap_with_spin_orbit_eV": 0.28, "dimensions_of_bonding": 3, "is_polar": false, "nearest_neighbours_Å": {"Li–Te": 3.06, "Pu–Te": 3.13, "Np–Te": 3.14}, "neighbours": {"Li1": "6 Te (2 at 3.06 and 4 at 3.07 Å) [LiTe₆ octahedron]", "Li2": "6 Te (2 at 3.06 and 4 at 3.07 Å) [LiTe₆ octahedron]", "Np": "6 Te at 3.14 Å [NpTe₆ octahedron]", "Pu": "6 Te (4 at 3.13 and 2 at 3.14 Å) [PuTe₆ octahedron]", "Te1": "3 Li (1 at 3.06 and 2 at 3.07 Å), 2 Pu at 3.13 Å and 1 Np at 3.14 Å", "Te2": "3 Li (1 at 3.06 and 2 at 3.07 Å), 2 Pu at 3.13 and 3.14 Å and 1 Np at 3.14 Å"}, "lowest_mixture_of_other_formulas": [{"formula": "Pu2Te3", "space_group": "Pnma", "share_of_atoms": 0.417, "formation_energy_eV_per_atom": -1.416, "structure_is_by_analogy": true}, {"formula": "Li2Te", "space_group": "Fm-3m", "share_of_atoms": 0.375, "formation_energy_eV_per_atom": -1.178, "structure_is_from": "the Materials Project"}, {"formula": "Np2Te3", "space_group": "Pnma", "share_of_atoms": 0.208, "formation_energy_eV_per_atom": -1.386, "structure_is_by_analogy": true}], "energy_above_that_mixture_meV_per_atom": 7}, "notes_on_the_results": {"notes": ["The hull is built from a list of measured and predicted phases of these elements, in the same method. Most of those were relaxed by a learned potential and then loosely by DFT, which in a few left the potential's cell as it was. Where a further search of such a phase's structure and magnetic order ended lower and lowers the hull, that result counts.", "Through its 6 Te, each Li shares edges with 6 Li, 2 Np and 4 Pu, and corners with 2 Np and 4 Pu. Through its 6 Te, Np shares edges with 6 Li and 6 Pu, and corners with 6 Li. Through its 6 Te, Pu shares edges with 6 Li, 3 Np and 3 Pu, and corners with 6 Li.", "The magnetic order is undecided, since an order that lay near or below parallel spins in rougher runs has no final run on this structure.", "The band gap is direct, at Γ. Both edges of the gap belong to the majority spin. The conduction bands are as low at the zone-boundary point k = (0, 0, 0.5), to within 0.01 eV. Here k is in the reciprocal axes of the conventional cell.", "Spin–orbit coupling changes the gap by at most a third, and on average narrows the direct gaps by under a third of the least one, so the bands are taken not to be inverted by it.", "In r²SCAN+rVV10, a gap as narrow as this crystal's is often half the real one, or less."]}, "run_times": {"relaxation_and_ground_state": ["The learned potential PET-OMat, first guess at the structure, which DFT may not use (12 atoms): 14 s on 4 vCPUs (AMD EPYC).", "r²SCAN+rVV10 single point (12 atoms, 3×3×3 k-mesh, spin-polarised): 23 min on 4 vCPUs (Intel Xeon).", "r²SCAN+rVV10 single point, 28 runs (spin-polarised): from 87 s (12 atoms, 160 k-points, light settings) to 33 min (12 atoms, 5×5×5 k-mesh) on 16 vCPUs, summing to 4.1 h.", "r²SCAN+rVV10 single point, 5 runs (24 atoms, spin-polarised): from 28 min (60 k-points) to 56 min (80 k-points) on 32 vCPUs (Intel Xeon), summing to 3.2 h.", "r²SCAN+rVV10 relaxation, with its SCF unconverged, 6 runs (spin-polarised): from 4.2 min (12 atoms, 288 k-points) to 17 min (24 atoms, 60 k-points) on 16 vCPUs, summing to 52 min.", "r²SCAN+rVV10 relaxation, 2 runs (spin-polarised, 6 steps): 15 min (12 atoms, 4×4×4 k-mesh) and 29 min (24 atoms, 80 k-points) on 16 vCPUs (Intel Xeon).", "r²SCAN+rVV10 relaxation, 5 runs (spin-polarised): from 20 min (12 atoms, 288 k-points, 5 steps) to 97 min (24 atoms, 80 k-points, 5 steps) on 32 vCPUs (Intel Xeon), summing to 4.0 h.", "r²SCAN+rVV10 single point, with its SCF unconverged, 4 runs (spin-polarised): from 5.0 min (12 atoms, 180 k-points, light settings) to 19 min (24 atoms, 80 k-points) on 16 vCPUs (Intel Xeon), summing to 39 min.", "r²SCAN+rVV10 single point with band energies, 3 runs (12 atoms, spin-polarised): from 5.9 min (48 k-points, bands at 18 k-points) to 20 min (5×5×5 k-mesh, bands at 238 k-points) on 16 vCPUs (Intel Xeon), summing to 44 min.", "r²SCAN+rVV10+SOC single point with band energies, 2 runs (12 atoms, 48 k-points): 16 min (bands at 18 k-points) and 25 min (with a search for the band edges over many further k-points) on 16 vCPUs (Intel Xeon).", "Together these used 354 vCPU-hours."]}}